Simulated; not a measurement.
{"material": "amorphous Zn₇₈In₂₂ oxide", "family": "amorphous oxide semiconductors", "design": {"base": "Zn", "second": "In", "second_percent": 22, "third": null, "third_percent": 0, "fourth": null, "fourth_percent": 0}, "nominal_atomic_percent": {"In": 10.43, "O": 52.61, "Zn": 36.97}, "method": "The learned potential PET-MAD-S 1.6 cooled 6 melts of about 97 atoms (starting temperature 2900 to 3300 K) at 66 to 190 K/ps, with its pressure corrected to DFT's, to 45% of their starting temperature, and then to 300 K in a few ps. r²SCAN+rVV10 then relaxed each glass's atoms and volume at 0 K. Springs kept the hot anions from pairing. So fast a quench leaves more disorder than a real glass has, and the composition may really crystallise or unmix. VASP then calculated the cells in r²SCAN+rVV10 at one k-point, without spin. A cell counts as relaxed if no force is over 0.15 eV/Å. A learned potential proposes how the ions follow a strain or a field, and directions in which it slides are pinned. That can leave one cell's modulus a fifth too high. The moduli are Voigt's averages, an upper bound. Neighbours are counted within 1.32 times the cation's usual distance to its three nearest anions, and their means are over the cations. The mean bond length averages each kind of bond's median. The formation energy is from the elements' crystals and molecules, whose runs had their own cutoff and k-meshes, with no correction. The electrons' responses are plain r²SCAN's. ε∞ is from our DFT code, by perturbation theory on a 3×3×3 mesh, with the cells as VASP had relaxed them. The ions' part of κ is VASP's, with Born charges from a finite field at one k-point. The spectrum is VASP's, of independent electrons on a 3×3×3 mesh, with the empty bands raised by HSE06's shift. Tauc's line is fitted where α is 30,000 to 200,000 per cm, and no gap is given where it ends well below the cells' lowest transitions. The index is at 633 nm, from our DFT code's ε∞, with that spectrum's dispersion.", "check_against_measurements": {"summary": "Against measurements on dense films and bulk glasses of oxides and oxynitrides, this method's mean error, and its root-mean-square error in a change, were: density 1% low and 5% (45 cases); Young's modulus 18% low and 21% (29 cases); index 1% high and 3% (34 cases); dielectric constant κ 3% low and 37% (76 cases); Tauc gap 13% low and 23% (31 cases, and 1 with no value). Over amorphous materials of all sorts, they were 1% high and 2% for 50 bond lengths, and 1% high and 13% for 53 coordination numbers. No formation energy or thermal conductivity was compared. Those cases had ε∞ from VASP's finite field at one k-point, so the index and κ with our DFT code's ε∞ haven't been compared with measurements.", "properties": {"density": {"bar": "met", "least_change_taken_as_resolved": "12%"}, "Young's modulus": {"bar": "missed, with an error in a change of 21% (23% among films), against a bar of 11% and 64% for predicting no change", "least_change_taken_as_resolved": "26%"}, "refractive index": {"bar": "missed, with an error in a change of 4.1% among films, against a bar of 3.5% and 19% for predicting no change", "least_change_taken_as_resolved": "7%"}, "dielectric constant κ": {"bar": "missed, with an error in a change of 37% (45% among films), against a bar of 15% and 90% for predicting no change", "least_change_taken_as_resolved": "57%"}, "mean bond length": {"bar": "missed, with an error in a change of 2.7% among films, against a bar of 2% and 22% for predicting no change", "least_change_taken_as_resolved": "4%"}, "mean coordination number": {"bar": "missed, with an error in a change of 13% (15% among films), against a bar of 10% and 69% for predicting no change", "least_change_taken_as_resolved": "17%"}}}, "density_g_per_cm3": {"mean": 5.852, "standard_error": 0.027, "cells": 6}, "youngs_modulus_gpa": {"mean": 90.339, "standard_error": 3.299, "cells": 6}, "refractive_index": {"mean": 2.224, "standard_error": 0.006, "cells": 4}, "static_dielectric_constant": {"mean": 12.919, "standard_error": 0.3, "cells": 4}, "mean_coordination": {"mean": 4.388, "standard_error": 0.021, "cells": 6}, "mean_bond_length_angstrom": {"mean": 2.031, "standard_error": 0.003, "cells": 6}, "formation_energy_ev_per_atom": {"mean": -1.565, "standard_error": 0.005, "cells": 6}, "reuss_lower_bound_on_youngs_modulus_gpa": 83.726, "neighbours": {"In": {"O": {"number": 5.3, "median_distance_angstrom": 2.146}}, "O": {"In": {"number": 1.039, "median_distance_angstrom": 2.146}, "Zn": {"number": 2.918, "median_distance_angstrom": 1.99}}, "Zn": {"O": {"number": 4.134, "median_distance_angstrom": 1.99}}}, "notes_on_the_results": {"remarks": ["1 of the 6 melts showed Bragg peaks at first, and ended amorphous only when cooled again, faster.", "HSE06's highest filled and lowest empty levels at Γ, which may be a defect's, lie 2.10, 2.01, 2.08, 2.09 eV apart in the cells. It puts the six levels on each side of the gap 1.21 eV further apart, on average, than r²SCAN does.", "No Tauc gap is given, since the fitted line ends below the cells' lowest transitions.", "The cells' own indices are 2.213, 2.235, 2.215, 2.232, and those cells' mean density is 5.886 g/cm³."]}, "run_times": ["melt and quench on the learned potential PET-MAD-S 1.6, 6 runs (95 to 99 atoms): 1,746 to 4,964 s each on 16 vCPUs (AMD EPYC, Intel Xeon).", "r²SCAN response to a field in our DFT code, 4 runs (97 to 99 atoms): 28 to 34 s each on one H100."]}